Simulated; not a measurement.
{"formula": "BiCd(BF4)F6", "space_group": "P2_1/c", "property": "electric field gradients and quadrupole couplings", "method": {"name": "r²SCAN", "program": "dft", "known_error": "In our tests on 74 crystals, 83 quadrupole couplings of various elements lay typically 10% from the measured ones, and within 25% four times in five, though small ones can be far off."}, "notes": ["The gradients are for atoms at rest. Vzz is the tensor's principal value of largest size. A coupling is the size of eQVzz/h, for the isotope's tabulated quadrupole moment Q (Stone, IAEA, INDC(NDS)-0833, 2021, and for Bi arXiv:2503.19488). A site's number counts its element's sites in the structure's order. The gradients are calculated with harder PAW data than usual, which can change the gradients at elements other than Bi by about a tenth.", "Spin–orbit coupling is left out, which can move the gradients at and beside Bi. In our tests it moved some heavy elements' by next to nothing, and Bi's in Bi₂Se₃ by over half.", "The remaining notes are on the crystal's structure and ground state.", "The gap of a halide in r²SCAN is typically 25 to 35% too narrow, by our tests."], "structure": {"cell": {"a": 8.334, "b": 9.422, "c": 8.983, "beta": 92.9}, "sites": [["Bi", "4e", 0.1661, 0.0652, 0.2692], ["Cd", "4e", 0.3251, 0.0239, 0.7113], ["B", "4e", 0.4383, 0.7277, 0.4962], ["F", "4e", 0.0767, 0.5734, 0.2447], ["F", "4e", 0.1776, 0.0771, 0.0506], ["F", "4e", 0.1595, 0.6434, 0.7669], ["F", "4e", 0.1573, 0.0735, 0.4936], ["F", "4e", 0.179, 0.22, 0.7753], ["F", "4e", 0.3343, 0.6708, 0.0528], ["F", "4e", 0.3502, 0.6387, 0.398], ["F", "4e", 0.4092, 0.0574, 0.3029], ["F", "4e", 0.4409, 0.204, 0.5805], ["F", "4e", 0.4917, 0.1465, 0.8879]], "relaxed_in": "r²SCAN", "starting_structure": "a calculated one from the Materials Project"}, "values": {"sites": {"Bi": {"Vzz_1e21_V_per_m2": 15.0, "asymmetry": 0.23, "Vzz_axis": "towards a neighbouring F", "isotope": "209Bi", "quadrupole_coupling_size_MHz": 153, "highest_NQR_line_MHz": 25.4}, "Cd": {"Vzz_1e21_V_per_m2": 3.04, "asymmetry": 0.51}, "B": {"Vzz_1e21_V_per_m2": 0.108, "asymmetry": 0.27, "isotope": "11B", "quadrupole_coupling_size_MHz": 0.106, "highest_NQR_line_MHz": 0.054}, "F1": {"Vzz_1e21_V_per_m2": 18.4, "asymmetry": 0.06}, "F2": {"Vzz_1e21_V_per_m2": 20.5, "asymmetry": 0.04}, "F3": {"Vzz_1e21_V_per_m2": 20.6, "asymmetry": 0.02}, "F4": {"Vzz_1e21_V_per_m2": 18.3, "asymmetry": 0.16}, "F5": {"Vzz_1e21_V_per_m2": 18.8, "asymmetry": 0.12}, "F6": {"Vzz_1e21_V_per_m2": 16.2, "asymmetry": 0.09}, "F7": {"Vzz_1e21_V_per_m2": 17.1, "asymmetry": 0.07}, "F8": {"Vzz_1e21_V_per_m2": 17.7, "asymmetry": 0.01}, "F9": {"Vzz_1e21_V_per_m2": 16.7, "asymmetry": 0.09}, "F10": {"Vzz_1e21_V_per_m2": 17.0, "asymmetry": 0.03}}}, "ground_state": {"method": "r²SCAN", "program": "dft", "energy_above_hull_meV_per_atom": 0, "magnetic_order": "none"}, "notes_on_the_results": {"notes": ["By Löwdin's projections, Bi's p orbital along the axis of Vzz holds 0.45 electrons, and the two across it 0.45 each on average. These counts move charge from anions to cations, so they compare only between sites with like neighbours, and to about 0.03 electron. In our tests an imbalance of under 0.2 electron followed the gradient poorly."]}, "run_times": {"this_property": ["r²SCAN single point with electric field gradients (52 atoms, 60 k-points, 800 eV cutoff): 74 s on 16 vCPUs (AMD EPYC).", "r²SCAN single point (52 atoms, 60 k-points): 53 s on 16 vCPUs (AMD EPYC).", "Together these used 34 vCPU-minutes."]}}